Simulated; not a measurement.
{"formula": "CsTlSiS3", "space_group": "P-1", "property": "relaxed structure and formation energy", "method": {"name": "r²SCAN+rVV10", "program": "our DFT code"}, "notes": ["A learned potential took the relaxation's first steps, and DFT finished it. No distortion of lower symmetry was looked for, except any that an order of spins or orbitals brings, so the crystal may be unstable against one.", "The values with spin–orbit coupling rest on a further run, with no atom moved. All the others leave it out. In our tests on six compounds, our DFT code and VASP differed by 0.01 eV per atom on average in the coupling's effect on the formation energy.", "The hull is built from a list of measured and predicted phases of these elements, in the same method. Most of those were relaxed by a learned potential and then loosely by DFT, which in a few left the potential's cell as it was.", "Without spin–orbit coupling, which lowers free atoms of Tl, Pb, Bi and Po, the cohesive energy is too high.", "A label such as S1 counts that element's sites, in the structure's order.", "The formation energy is relative to bcc Cs, hcp Tl, diamond Si and orthorhombic S₈.", "Our list of phases has no other structure of this formula, so none was compared.", "The gap in r²SCAN+rVV10 is typically 20 to 30% too narrow, by our tests."], "values": {"formation_energy_eV_per_atom": -1.035, "energy_above_hull_meV_per_atom": 0, "cohesive_energy_eV_per_atom": 3.9, "band_gap_eV": 2.82, "gap_is_direct": false, "least_direct_gap_eV": 3.02, "density_g_per_cm3": 4.33, "volume_Å3_per_atom": 29.47, "magnetic_order": "none", "formation_energy_with_spin_orbit_eV_per_atom": -1.012, "band_gap_with_spin_orbit_eV": 2.76, "least_direct_gap_with_spin_orbit_eV": 2.84, "dimensions_of_bonding": 3, "is_polar": false, "nearest_neighbours_Å": {"Si–S": 2.08, "Tl–S": 2.92, "Cs–S": 3.46}, "neighbours": {"Cs": "8 S at 3.46 to 4.08 Å [1 more S at 4.55 Å]", "Tl": "4 S at 2.92 to 3.38 Å [TlS₄, all to one side, with angles of 72 to 163°; 2 more S at 3.60 to 3.63 Å]", "Si": "4 S (1 at 2.08, 1 at 2.09 and 2 at 2.19 Å) [SiS₄ tetrahedron, angles 95 to 113°]", "S1": "2 Si at 2.19 Å (85° apart) and 3 Cs (1 at 3.68, 1 at 3.72 and 1 at 4.08 Å)", "S2": "1 Si at 2.08 Å, 2 Tl at 3.02 and 3.20 Å and 2 Cs at 3.46 and 3.54 Å", "S3": "1 Si at 2.09 Å, 2 Tl at 2.92 and 3.38 Å and 3 Cs (1 at 3.49, 1 at 3.54 and 1 at 3.56 Å)"}, "shortest_distances_of_other_pairs_Å": {"Si–Si": 2.97, "Tl–Si": 3.56}, "lowest_mixture_of_other_formulas": [{"formula": "Cs2Si2S5", "space_group": "C2/c", "share_of_atoms": 0.375, "formation_energy_eV_per_atom": -1.208, "structure_is_by_analogy": true}, {"formula": "Tl4SiS4", "space_group": "Cc", "share_of_atoms": 0.375, "formation_energy_eV_per_atom": -0.626, "structure_is_from": "the Materials Project"}, {"formula": "Cs2SiS3", "space_group": "C2/m", "share_of_atoms": 0.25, "formation_energy_eV_per_atom": -1.355, "structure_is_from": "the Materials Project"}], "energy_above_that_mixture_meV_per_atom": -9}, "structure": {"cell": {"a": 6.912, "b": 7.27, "c": 8.476, "alpha": 85.14, "beta": 65.83, "gamma": 66.13}, "sites": [["Cs", "2i", 0.0999, 0.084, 0.1763], ["Tl", "2i", 0.2891, 0.3114, 0.6167], ["Si", "2i", 0.4352, 0.452, 0.1836], ["S", "2i", 0.2585, 0.5097, 0.0097], ["S", "2i", 0.2501, 0.6654, 0.3992], ["S", "2i", 0.4724, 0.8449, 0.7498]], "relaxed_in": "r²SCAN+rVV10", "before_relaxation": {"source": "a calculated one from the Open Quantum Materials Database", "space_group": "P-1", "cell": {"a": 7.099, "b": 7.472, "c": 8.677, "alpha": 85.3, "beta": 66.07, "gamma": 65.5}, "sites": [["Cs", "2i", 0.1016, 0.0848, 0.1826], ["Tl", "2i", 0.3032, 0.3117, 0.6007], ["Si", "2i", 0.4434, 0.4501, 0.1776], ["S", "2i", 0.2593, 0.5131, 0.0136], ["S", "2i", 0.2674, 0.6593, 0.3913], ["S", "2i", 0.4643, 0.8422, 0.7598]]}}, "notes_on_the_results": {"notes": ["Through its 4 S, Tl shares edges with 2 Tl and 1 Si, and corners with 2 Si. Through its 4 S, Si shares edges with 1 Tl and 1 Si, and corners with 2 Tl. That count leaves out Cs.", "No moments survive from a start with parallel spins.", "The band gap is indirect, from the zone-boundary point k = (0.5, 0.5, 0) to a point near k = (0, 0, 0.4). The least direct gap lies at the zone-boundary point k = (0.5, 0.5, 0). Here k is in the reciprocal axes of the conventional cell."], "on_the_method": {"known_error": "On compounds with a large volume per atom in our tests, it missed measured formation enthalpies by 0.06 eV per atom and volumes by 1.7% on average. Its competing phases and elements may have used any of our builds. Put on one zero, their energies agreed within 0.13 meV per atom in nine of ten, but about one magnetic run in fifty ended in another state."}}, "run_times": {"relaxation_and_ground_state": ["The learned potential PET-MAD, first guess at the structure, which DFT may not use (12 atoms): 13 s on 4 vCPUs (AMD EPYC).", "Our DFT code, r²SCAN+rVV10 single point, 2 runs (12 atoms): 10 s (120 k-points) and 12 s (36 k-points, spin-polarised) on 16 vCPUs (Intel Xeon).", "Our DFT code, r²SCAN+rVV10 single point (12 atoms, 18 k-points): 11 s on 4 vCPUs (Intel Xeon).", "Our DFT code, r²SCAN+rVV10 relaxation (12 atoms, 36 k-points, 6 steps): 13 s on 16 vCPUs (Intel Xeon).", "Our DFT code, r²SCAN+rVV10 single point with band energies, 2 runs (12 atoms, 36 k-points): 9 s (bands at 46 k-points) and 13 s (bands at 125 k-points) on 16 vCPUs (Intel Xeon).", "Our DFT code, r²SCAN+rVV10+SOC single point with band energies (12 atoms, 18 k-points, bands at 15 k-points): 7 s on 16 vCPUs (AMD EPYC).", "Together these used 19 vCPU-minutes."]}}